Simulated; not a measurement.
{"formula": "SrAlSnH", "space_group": "P3m1", "property": "band gap under pressure", "method": {"name": "r²SCAN, from cells of slightly less and more volume with the shape and atoms relaxed, at 0 K", "program": "dft", "known_error": "In our tests of r²SCAN on nine mostly stiff crystals without moments, the gap's dE/d ln V was on average 1.0 eV from the measured one and its dE/dP 7 meV per GPa, though a soft crystal's error per GPa can be many times that."}, "notes": ["The slopes leave out spin–orbit coupling, which can change them.", "The remaining notes are on the crystal's structure and ground state.", "With spin–orbit coupling a gap in r²SCAN is usually too narrow, so it needn't be nearer the real one than the gap without."], "caution": "Some of these results are doubtful; see the notes after them.", "values": {"gap_slope_with_pressure_meV_per_GPa": 11.3, "gap_slope_with_log_volume_eV": -0.47, "least_direct_gap_slope_with_log_volume_eV": 0.25, "hydrostatic_bulk_modulus_GPa": 41.7}, "structure": {"cell": {"a": 4.495, "c": 5.127}, "sites": [["Sr", "1a", 0, 0, 0], ["Al", "1b", "1/3", "2/3", 0.4265], ["Sn", "1c", "2/3", "1/3", 0.5538], ["H", "1b", "1/3", "2/3", 0.0913]], "relaxed_in": "r²SCAN", "starting_structure": "a calculated one, made by putting other elements into a structure from the Materials Project or the Crystallography Open Database and relaxing it with the learned potential PET-OMat"}, "ground_state": {"method": "r²SCAN", "program": "dft", "energy_above_hull_meV_per_atom": 0, "band_gap_eV": 0.87, "band_gap_with_spin_orbit_eV": 0.73, "magnetic_order": "none"}, "notes_on_the_results": {"notes": ["With 2% less and more volume (steps of 0.02 in ln V), and the shape and atoms relaxed, the pressure changes by +0.86 and −0.80 GPa, which is a bulk modulus of 41.7 GPa. Each 1% of volume changes a by 0.21% and c by 0.57%.", "The r²SCAN gap changes by +10 meV when squeezed and by −8 meV when stretched, so dE/d ln V is −0.47 eV and dE/dP is 11.3 meV per GPa.", "The least direct gap changes by −5 meV when squeezed and by +5 meV when stretched, so its dE/d ln V is 0.25 eV and its dE/dP is −5.9 meV per GPa.", "A slope of under 1 eV in the volume is within the method's error, so even its sign is unsure.", "The remaining notes are on the crystal's structure and ground state.", "At its size, the gap in r²SCAN is typically 20 to 40% too narrow, by our tests, and can be under half the real one."]}, "run_times": {"this_property": ["r²SCAN relaxation in a fixed cell, 5 runs (4 atoms, 486 k-points): from 11 s (1 step) to 29 s (4 steps) on 4 vCPUs (Intel Xeon), summing to 94 s.", "r²SCAN single point with band energies, 3 runs (4 atoms, 288 k-points): from 8 s (bands at 39 k-points) to 8 s (bands at 55 k-points) on 4 vCPUs (Intel Xeon), summing to 24 s.", "Together these used 7.9 vCPU-minutes."]}}